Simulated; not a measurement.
{"material": "amorphous Zn₄₉Ge₂₂Hf₁₇Sn₁₂ oxide", "family": "amorphous oxide semiconductors", "design": {"base": "Zn", "second": "Sn", "second_percent": 12, "third": "Ge", "third_percent": 22, "fourth": "Hf", "fourth_percent": 17}, "nominal_atomic_percent": {"Ge": 8.76, "Hf": 6.77, "O": 60.16, "Sn": 4.78, "Zn": 19.52}, "method": "One cell of this glass, which learned potentials quenched from the melt and DFT then relaxed. One cell's values scatter about the glass's. Springs kept the hot anions from pairing. So fast a quench leaves more disorder than a real glass has, and the composition may really crystallise or unmix. VASP then calculated the cells in r²SCAN+rVV10 at one k-point, without spin. A cell counts as relaxed if no force is over 0.15 eV/Å. A learned potential proposes how the ions follow a strain or a field, and directions in which it slides are pinned. That can leave one cell's modulus a fifth too high. The moduli are Voigt's averages, an upper bound. Neighbours are counted within 1.32 times the cation's usual distance to its three nearest anions, and their means are over the cations. The mean bond length averages each kind of bond's median. The formation energy is from the elements' crystals and molecules, whose runs had their own cutoff and k-meshes, with no correction. The electrons' responses are plain r²SCAN's. The spectrum is of independent electrons on a finer mesh, with the empty bands raised by HSE06's shift. Tauc's line is fitted where α is 30,000 to 200,000 per cm, and no gap is given where it ends well below the cells' lowest transitions. The index is at 633 nm, from ε∞ in a finite field, with that spectrum's dispersion.", "check_against_measurements": {"summary": "Against measurements on dense films and bulk glasses of oxides and oxynitrides, this method's mean error, and its root-mean-square error in a change, were: density 1% low and 5% (45 cases); Young's modulus 18% low and 21% (29 cases); index 1% high and 3% (34 cases); dielectric constant κ 3% low and 37% (76 cases); Tauc gap 13% low and 23% (31 cases, and 1 with no value). Over amorphous materials of all sorts, they were 1% high and 2% for 50 bond lengths, and 1% high and 13% for 53 coordination numbers. No formation energy or thermal conductivity was compared.", "properties": {"density": {"bar": "met", "least_change_taken_as_resolved": "12%"}, "Young's modulus": {"bar": "missed, with an error in a change of 21% (23% among films), against a bar of 11% and 64% for predicting no change", "least_change_taken_as_resolved": "26%"}, "refractive index": {"bar": "missed, with an error in a change of 4.1% among films, against a bar of 3.5% and 19% for predicting no change", "least_change_taken_as_resolved": "7%"}, "dielectric constant κ": {"bar": "missed, with an error in a change of 37% (45% among films), against a bar of 15% and 90% for predicting no change", "least_change_taken_as_resolved": "57%"}, "mean bond length": {"bar": "missed, with an error in a change of 2.7% among films, against a bar of 2% and 22% for predicting no change", "least_change_taken_as_resolved": "4%"}, "mean coordination number": {"bar": "missed, with an error in a change of 13% (15% among films), against a bar of 10% and 69% for predicting no change", "least_change_taken_as_resolved": "17%"}}}, "atoms_in_the_cell": {"Ge": 9, "Hf": 7, "O": 62, "Sn": 5, "Zn": 20}, "density_g_per_cm3": 5.992, "youngs_modulus_gpa": 83.918, "mean_coordination": 4.732, "mean_bond_length_angstrom": 1.983, "formation_energy_ev_per_atom": -2.076, "bulk_modulus_gpa": 62.695, "shear_modulus_gpa": 32.86, "failures": [], "structure_from_the_learned_potential": {"cubic_cell_side_angstrom": 11.054, "positions_angstrom": {"Ge": [[2.778, 6.196, 4.993], [0.451, 4.369, 8.364], [5.765, 10.567, 2.262], [5.807, 2.188, 7.914], [2.475, 0.192, 5.662], [5.274, 5.057, 3.984], [7.9, 10.318, 4.12], [4.865, 4.823, 1.017], [2.438, 8.19, 9.87]], "Hf": [[0.234, 6.455, 2.795], [9.668, 1.942, 4.277], [1.315, 1.551, 10.472], [0.038, 9.322, 4.117], [10.099, 3.637, 1.581], [4.318, 10.421, 10.041], [9.474, 6.719, 9.045]], "O": [[8.08, 1.222, 10.4], [5.423, 1.106, 2.994], [6.41, 3.705, 3.788], [7.509, 10.324, 7.32], [10.466, 0.175, 3.55], [10.125, 3.093, 8.184], [10.428, 2.566, 10.957], [2.301, 6.972, 6.507], [7.035, 5.018, 6.236], [7.525, 2.654, 8.034], [2.273, 1.228, 7.055], [1.635, 9.853, 2.778], [2.521, 6.513, 9.507], [5.68, 0.688, 8.896], [0.48, 4.961, 1.384], [0.222, 0.513, 9.066], [7.986, 0.911, 4.777], [1.509, 5.207, 4.217], [6.43, 6.384, 3.921], [5.505, 6.368, 8.957], [6.354, 9.792, 4.672], [3.501, 4.718, 11.026], [1.639, 4.198, 7.042], [11.029, 2.111, 5.731], [0.013, 5.525, 9.649], [4.639, 3.425, 8.332], [0.764, 8.599, 10.252], [5.493, 3.163, 0.888], [1.539, 3.247, 9.375], [8.419, 7.085, 10.656], [10.347, 5.511, 7.206], [3.431, 7.463, 3.998], [7.568, 10.382, 2.363], [8.302, 4.005, 0.478], [1.712, 7.186, 1.602], [4.942, 9.074, 2.526], [10.401, 8.261, 7.781], [2.424, 1.238, 4.237], [9.073, 3.796, 5.085], [3.87, 10.224, 5.926], [0.315, 0.155, 0.817], [4.176, 5.106, 5.368], [4.172, 4.967, 2.627], [5.236, 7.911, 6.289], [8.687, 2.468, 2.572], [3.368, 8.962, 0.126], [10.467, 8.28, 2.393], [0.161, 2.636, 2.994], [8.384, 4.927, 8.895], [3.218, 9.194, 8.633], [2.336, 1.78, 1.278], [9.119, 9.318, 4.896], [9.128, 9.85, 9.967], [6.085, 6.061, 0.769], [5.148, 0.11, 0.698], [9.297, 5.472, 2.61], [5.509, 1.543, 6.32], [6.114, 9.285, 9.895], [3.039, 0.834, 9.888], [0.144, 7.382, 4.67], [8.012, 7.351, 7.681], [1.127, 10.09, 5.658]], "Sn": [[1.221, 0.834, 2.657], [6.274, 6.559, 7.183], [7.451, 10.64, 9.269], [8.713, 3.061, 9.802], [8.712, 4.207, 6.996]], "Zn": [[2.877, 2.832, 7.854], [4.039, 5.203, 9.239], [10.845, 9.72, 8.969], [8.054, 5.905, 1.064], [5.349, 8.104, 4.254], [6.185, 1.917, 4.587], [8.744, 8.925, 6.799], [1.737, 5.674, 0.124], [3.102, 8.445, 2.229], [4.224, 1.782, 1.42], [1.09, 3.59, 5.208], [6.46, 7.417, 10.339], [7.999, 5.114, 4.1], [7.02, 2.813, 1.881], [9.607, 0.267, 0.138], [0.362, 7.083, 6.56], [3.422, 8.533, 6.795], [0.302, 1.361, 7.403], [0.589, 9.1, 1.078], [5.76, 10.546, 6.365]]}}, "structure_relaxed_by_dft": {"cubic_cell_side_angstrom": 10.995, "positions_angstrom": {"Ge": [[2.741, 6.127, 4.985], [0.448, 4.346, 8.259], [5.751, 10.497, 2.208], [5.768, 2.18, 7.848], [2.484, 0.235, 5.647], [5.244, 5.009, 3.983], [7.915, 10.253, 4.034], [4.821, 4.793, 1.017], [2.401, 8.139, 9.784]], "Hf": [[0.266, 6.406, 2.786], [9.582, 1.924, 4.311], [1.284, 1.575, 10.43], [0.073, 9.275, 4.101], [10.027, 3.633, 1.613], [4.276, 10.365, 9.929], [9.433, 6.704, 9.026]], "O": [[7.999, 1.246, 10.4], [5.402, 1.096, 2.934], [6.394, 3.67, 3.757], [7.508, 10.302, 7.29], [10.373, 0.157, 3.523], [10.057, 3.072, 8.142], [10.383, 2.598, 10.916], [2.302, 6.92, 6.504], [6.973, 5.0, 6.222], [7.487, 2.628, 7.996], [2.319, 1.193, 7.092], [1.676, 9.848, 2.789], [2.499, 6.465, 9.399], [5.631, 0.68, 8.826], [0.498, 4.912, 1.388], [0.224, 0.513, 9.055], [7.921, 0.875, 4.773], [1.512, 5.137, 4.158], [6.394, 6.351, 3.904], [5.464, 6.344, 8.932], [6.352, 9.735, 4.566], [3.452, 4.679, 10.969], [1.601, 4.143, 6.893], [10.965, 2.007, 5.72], [0.018, 5.486, 9.589], [4.622, 3.436, 8.272], [0.72, 8.509, 10.197], [5.475, 3.146, 0.833], [1.541, 3.248, 9.285], [8.38, 7.081, 10.638], [10.26, 5.501, 7.176], [3.424, 7.405, 4.001], [7.585, 10.347, 2.266], [8.239, 4.0, 0.52], [1.718, 7.155, 1.577], [4.96, 8.976, 2.451], [10.348, 8.234, 7.759], [2.339, 1.394, 4.286], [9.001, 3.755, 5.086], [3.882, 10.19, 5.788], [0.277, 0.176, 0.841], [4.158, 5.055, 5.382], [4.132, 4.892, 2.635], [5.247, 7.959, 6.277], [8.656, 2.359, 2.536], [3.335, 8.912, 0.099], [10.44, 8.248, 2.391], [0.16, 2.66, 3.06], [8.322, 4.914, 8.889], [3.147, 9.177, 8.539], [2.295, 1.814, 1.297], [9.095, 9.233, 4.856], [9.053, 9.813, 10.007], [6.023, 6.061, 0.802], [5.13, 0.092, 0.645], [9.267, 5.445, 2.63], [5.449, 1.53, 6.262], [6.064, 9.234, 9.803], [3.038, 0.876, 9.898], [0.22, 7.345, 4.654], [7.975, 7.311, 7.648], [1.143, 10.065, 5.647]], "Sn": [[1.193, 0.856, 2.658], [6.223, 6.552, 7.161], [7.411, 10.605, 9.242], [8.673, 3.062, 9.783], [8.641, 4.186, 6.989]], "Zn": [[2.869, 2.869, 7.762], [4.007, 5.163, 9.183], [10.747, 9.69, 8.973], [7.993, 5.899, 1.097], [5.332, 8.059, 4.217], [6.131, 1.891, 4.54], [8.713, 8.888, 6.759], [1.685, 5.621, 0.064], [3.123, 8.372, 2.196], [4.189, 1.77, 1.299], [1.25, 3.342, 4.991], [6.413, 7.392, 10.314], [7.962, 5.104, 4.109], [6.978, 2.744, 1.858], [9.435, 0.24, 0.339], [0.364, 7.04, 6.549], [3.374, 8.525, 6.688], [0.322, 1.324, 7.389], [0.613, 9.071, 1.066], [5.773, 10.452, 6.301]]}}, "run_times": ["melt and quench on the learned potential PET-MAD-S 1.6 (with VASP's single points, to correct its pressure), 6 runs (100 to 103 atoms): 2,064 to 4,238 s each on 16 vCPUs (AMD EPYC).", "r²SCAN+rVV10 relaxation in VASP, 6 runs (100 to 103 atoms): 745 to 7,053 s each on 16 vCPUs (AMD EPYC, Intel Xeon).", "r²SCAN response to a field in VASP, 4 runs (103 atoms): 2,554 to 3,652 s each on 16 vCPUs (AMD EPYC).", "r²SCAN+rVV10 force constants in VASP, 4 runs (103 atoms): 1,612 to 2,168 s each on 16 vCPUs (AMD EPYC).", "r²SCAN+rVV10 elastic constants in VASP, 6 runs (100 to 103 atoms): 3,389 to 15,531 s each on 16 vCPUs (AMD EPYC, Intel Xeon).", "HSE06 levels in VASP, 4 runs (103 atoms): 240 to 410 s each on 16 vCPUs (AMD EPYC, Intel Xeon).", "r²SCAN optical spectrum in VASP, 4 runs (103 atoms): 1,191 to 2,224 s each on 16 vCPUs (AMD EPYC, Intel Xeon)."]}